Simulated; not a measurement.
{"formula": "ZrSe3", "space_group": "P2_1/m", "property": "point defect", "of": {"defect": "N on Se's site", "site": ["Se", "2e", 0.6141, 0.25, 0.8326]}, "method": {"name": "r²SCAN+rVV10 supercell at one k-point, searched from several starting structures in PBEsol, corrected for its size, and set against HSE06's band edges", "program": "VASP 6.6.1, with our DFT code for the band edges and the permittivity, and pydefect 0.10.1 for the correction", "known_error": "Twenty-four acceptors' levels were 0.26 eV from measured ones on average, and mostly too deep; formation energies were 0.5 eV off for Schottky and Frenkel pairs, nearly all in halides, and a like calculation of neutral oxygen vacancies was 0.8 eV off."}, "notes": ["N₂ is taken as no richer than at 1000 K and 1 bar, and all else is at 0 K.", "Only the nearest neighbours are listed, so longer bonds may be left out."], "caution": "Some of these results are doubtful; see the notes after them.", "structure": {"cell": {"a": 5.438, "b": 3.762, "c": 9.494, "beta": 97.56}, "sites": [["Zr", "2e", 0.2144, 0.25, 0.3435], ["Se", "2e", 0.0446, 0.25, 0.8267], ["Se", "2e", 0.6141, 0.25, 0.8326], ["Se", "2e", 0.737, 0.25, 0.4456]], "relaxed_in": "r²SCAN+rVV10", "starting_structure": "a measured one from the Crystallography Open Database"}, "values": {"host_band_gap_eV": 1.04, "stable_charges": [0, -1], "transition_levels": [{"charges": "0/-1", "above_valence_band_eV": 0.4, "below_conduction_band_eV": 0.64}], "formation_energy_with_fermi_level_at_valence_band_top_eV": {"+1": 2.84, "0": 2.77, "-1": 3.17}, "formation_energy_with_fermi_level_in_mid_gap_eV": 2.65, "growth_for_these_energies": {"favours_the_defect": "most", "chemical_potentials_from_elements_at_0_K_eV": {"N": -1.03, "Se": -0.26}, "in_equilibrium_with": ["N₂ gas at 1000 K and 1 bar", "solid ZrSe₂ from the Materials Project"]}, "unpaired_electrons": {"0": 1, "-1": 0}, "capture_of_a_carrier": {"charge_before": 0, "captures": "electron", "zero_phonon_line_eV": 0.64, "relaxation_energy_eV": 0.36, "mean_phonon_energy_meV": 39, "huang_rhys_factor": 9.2, "classical_barrier_to_nonradiative_capture_eV": 0.06, "emission_peak_if_radiative_eV": null, "emission_width_at_300_K_eV": null}}, "ground_state": {"method": "r²SCAN+rVV10", "program": "our DFT code", "energy_above_hull_meV_per_atom": 0, "magnetic_order": "none"}, "notes_on_the_results": {"notes": ["Charges from +1 to −1 were calculated, in a supercell of 48 atoms whose images lie 10.3 Å apart. There, at one mean-value k-point, away from Γ, VASP relaxed ten defect structures with PBEsol, and then, with r²SCAN+rVV10, the best at each charge that the defect held. A relaxation stops, often at its first step in the second functional, once it is predicted to gain under 4 meV more in the first or 8 meV in the second, and that gain is counted. One that runs out of steps may have up to 50 meV left. The size correction (after Kumagai and Oba) uses a static permittivity of 6.9 to 17.4 by axis. Of three sites it is on the one that is lowest at a charge of −1, by 0.00 and 0.46 eV in PBEsol. Its other charges were started only there, and on another site its levels may differ.", "Aligned by the mean electrostatic potential, HSE06's valence-band top lies 0.21 eV below r²SCAN+rVV10's, and its conduction-band bottom 0.22 eV above r²SCAN+rVV10's, whose gap is 0.61 eV with the supercell's settings. Unless it is said below, a deep level stays put while those edges move, so its depth changes by that edge's shift.", "No positive state was found to be stable in the gap (though the crossing (+1/0) lies only 0.07 eV inside the valence band).", "At a charge of −1, it has 1 Se at 1.93 Å and 2 Zr at 2.10 Å, where Se had 1 Se at 2.35 Å and 2 Zr at 2.76 Å, and lies 0.8 Å off the site. At a charge of 0, with one unpaired electron and 74% of the atoms' spin on one N and one Se, it has 1 Se at 1.84 Å and 2 Zr at 2.13 Å, where Se had 1 Se at 2.35 Å and 2 Zr at 2.76 Å, and lies 1.0 Å off the site.", "At a charge of +1 it or the atoms near it can rearrange, but the best such structure that was found misses being stable by 0.07 eV where it comes nearest: it has 2 Se at 1.89 to 2.18 Å and 2 Zr at 2.11 Å, where Se had 1 Se at 2.35 Å and 2 Zr at 2.76 Å, and lies 1.8 Å off the site.", "At a charge of 0 the defect can capture an electron from the conduction-band bottom, which frees 0.64 eV. The atoms then move, by 2.2 amu^½ Å in mass-weighted distance, and give 0.36 eV to phonons, so the emission peaks at 0.29 eV. Of that relaxation, 0.05 eV is the correction for the cell's size, mostly for the ions' polarisation beyond it. The motion and its forces are only those within the cell. By the forces that set off that motion, the phonons' mean energy is 39 meV, and so the Huang–Rhys factor is 9.2. That makes the band 0.28 eV wide at half its height in the cold, and 0.35 eV at 300 K. The two states' parabolas cross 0.06 eV up, which is the classical barrier to capture without light. Any error in HSE06's gap passes into these energies. Stiff modes rule the phonons' mean energy, so the Huang–Rhys factor is a lower bound. By these energies so much of what the capture frees goes to phonons that it would hardly give light, so its peak and width are only for information. In our tests in GaN, this method's emission peaks were 0.15 to 0.9 eV too low.", "The remaining notes are on the crystal's structure and ground state.", "At its size, the gap in r²SCAN+rVV10 is typically 20 to 40% too narrow, by our tests, and can be under half the real one."]}, "run_times": {"this_property": ["Our DFT code, r²SCAN single point, 2 runs (8 atoms): 15 s (48 k-points) and 20 s (210 k-points) on 4 vCPUs (Intel Xeon).", "Our DFT code, r²SCAN single point with band energies (8 atoms, 120 k-points, bands at 191 k-points): 21 s on 16 vCPUs (Intel Xeon).", "Our DFT code, r²SCAN single point with band energies, 4 runs (8 atoms, 120 k-points): from 7 s (bands at 4 k-points) to 17 s (bands at 29 k-points) on 4 vCPUs, summing to 49 s.", "Our DFT code, HSE06 single point with band energies (8 atoms, 80 k-points, bands at 4 k-points): 56 s on 16 vCPUs (AMD EPYC).", "Our DFT code, r²SCAN DFPT Γ-point phonons, permittivity and Born charges with their ground state (8 atoms, 120 k-points, 480-point k-mesh for the density and further k-points of its own for the field's response): 7.6 min on 16 vCPUs (Intel Xeon).", "pydefect, finite-size charge corrections, 11 runs: 2 to 4 s each on 4 vCPUs, summing to 31 s.", "Its runs, timed or not, include those on the perfect crystal, and any on an element, but not those behind its hull of competing phases."]}}